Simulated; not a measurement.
{"formula": "LiGdCu2P2", "space_group": "P-3m1", "property": "Bader charges", "method": {"name": "r²SCAN, with Bader's analysis of the density", "program": "our DFT code", "known_error": "In our tests on over 100 crystals, our DFT code's and VASP's mean charges of an element differed by 0.01 e in the median, and by about 0.3 e at most, in perchlorates, where our DFT code's match a calculation with all the electrons."}, "notes": ["A Bader charge is not an oxidation state: in a salt it's usually smaller, and in an alloy it also counts how the atoms share the space.", "Our own script averages the atoms' charges, and gives any maximum of the density on a bond between two like atoms of a non-metal or metalloid to those atoms.", "Electrons between the atoms, as in an electride, count as an atom's unless the density has a maximum there.", "The remaining notes are on the crystal's structure and ground state.", "r²SCAN can choose the wrong magnetic order in a metal."], "caution": "The crystal's structure or ground state is in some doubt; see the notes after the results.", "values": {"mean_charges_e": {"Li": 0.86, "Gd": 1.67, "Cu": 0.05, "P": -1.31}, "mean_basin_volumes_Å3": {"Li": 3.1, "Gd": 16.6, "Cu": 13.6, "P": 21.9}}, "structure": {"cell": {"a": 3.977, "c": 6.626}, "sites": [["Li", "1a", 0, 0, 0], ["Gd", "1b", 0, 0, 0.5], ["Cu", "2d", "1/3", "2/3", 0.1649], ["P", "2d", "1/3", "2/3", 0.7656]], "relaxed_in": "r²SCAN", "starting_structure": "a calculated one, made by putting other elements into a structure from the Materials Project or the Crystallography Open Database and relaxing it with the learned potential PET-OMat"}, "ground_state": {"method": "r²SCAN", "program": "our DFT code", "energy_above_hull_meV_per_atom": 0, "magnetic_order": "ferromagnetic", "kind_of_order_is_decided_in_this_method": false}, "notes_on_the_results": {"notes": ["The remaining notes are on the crystal's structure and ground state.", "The magnetic order is undecided, since the lowest states are too close to rank with confidence."]}, "run_times": {"this_property": ["Our DFT code, r²SCAN single point with Bader charges (6 atoms, 1,176 k-points, spin-polarised): 1.9 min on 4 vCPUs (Intel Xeon)."]}}